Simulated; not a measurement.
{"formula": "C7H4N2F2", "space_group": "P-1", "property": "band gap", "method": {"name": "HSE06, without phonons or spin–orbit coupling, but for the values that name the coupling", "program": "dft", "known_error": "In our tests on crystals of molecules or rare-gas atoms, HSE06's gap was 2 to 4.6 eV narrower than our G₀W₀'s and 3.8 narrower than one measured band gap, though 0.3 above one edge of absorption."}, "notes": ["Coordinates of k are in the reciprocal axes of the conventional cell."], "values": {"band_gap_eV": 4.66, "gap_type": "indirect, but nearly direct", "valence_top_at": "zone-boundary point k = (0, 0, 0.5)", "conduction_bottom_at": "zone-boundary point k = (0.5, 0, 0)", "least_direct_gap_eV": 4.69, "least_direct_gap_at": "zone-boundary point k = (0, 0.5, 0)", "band_gap_with_spin_orbit_eV": 4.66}, "structure": {"cell": {"a": 3.879, "b": 6.536, "c": 12.813, "alpha": 103.44, "beta": 96.57, "gamma": 92.96}, "sites": [["C", "2i", -0.005, 0.3705, 0.178], ["C", "2i", 0.0673, 0.6384, 0.3423], ["C", "2i", 0.1168, 0.2311, 0.7124], ["C", "2i", 0.1236, 0.4347, 0.2872], ["C", "2i", 0.2038, 0.7143, 0.4536], ["C", "2i", 0.236, 0.3143, 0.8211], ["C", "2i", 0.4362, 0.1889, 0.8887], ["H", "2i", 0.0374, 0.2152, 0.1317], ["H", "2i", 0.1654, 0.0727, 0.6716], ["H", "2i", 0.2666, 0.3312, 0.3279], ["H", "2i", 0.3381, 0.7204, 0.0594], ["N", "2i", 0.1826, 0.508, 0.8755], ["N", "2i", 0.3203, 0.7754, 0.5434], ["F", "2i", 0.2225, 0.1224, 0.9549], ["F", "2i", 0.4639, 0.9892, 0.1762]], "relaxed_in": "r²SCAN+rVV10", "starting_structure": "a measured one from the Crystallography Open Database"}, "ground_state": {"method": "r²SCAN+rVV10", "program": "dft", "energy_above_hull_meV_per_atom": 361, "band_gap_eV": 3.43, "magnetic_order": "none"}, "notes_on_the_results": {"notes": ["Spin–orbit coupling doesn't change the gap in r²SCAN on this structure, and so is taken not to change HSE06's.", "The remaining notes are on the crystal's structure and ground state.", "Its volume ends 8% smaller than in the measured structure from which it began. The calculation leaves out thermal and zero-point expansion."]}, "run_times": {"this_property": ["HSE06 single point with band energies (30 atoms, 20 k-points, bands at 8 k-points): 14 s on 16 vCPUs (AMD EPYC).", "r²SCAN single point, 2 runs (30 atoms): 12 s (150 k-points) and 20 s (36 k-points) on 16 vCPUs.", "r²SCAN single point with band energies, 2 runs (30 atoms, 36 k-points): 7 s (bands at 150 k-points) and 9 s (bands at 67 k-points) on 16 vCPUs (AMD EPYC).", "r²SCAN+SOC single point with band energies (30 atoms, 36 k-points, with a search for the band edges over many further k-points): 14 s on 16 vCPUs (AMD EPYC).", "Together these used 20 vCPU-minutes.", "Of these, the runs added for a study of the band edges with spin–orbit coupling (methods run: r²SCAN, r²SCAN+SOC) used 17 vCPU-minutes.", "A calculation may also rest on runs that weren't added for it."]}}